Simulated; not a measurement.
{"series": "The resistance that guests add to the Σ7 (321)[-111] symmetric tilt boundary of RuAl (CsCl type)", "what_changes": "the guest", "about": "These values are gathered from the members' own records, and the series may have further members that aren't given here. A pair of members is compared in the methods that have both. The methods disagree on it if two put it in opposite orders, each by more than any stated margin, and it's otherwise too close to tell if one is within that margin. Signs are counted likewise. A percentage is null where the mean size is within the margin. Agreement between methods doesn't show that they're right.", "quantities": [{"quantity": "the added specific resistance at 1.0 guests per nm², in fΩ m²", "methods_and_checks": [{"for": ["Al in place of Ru", "B as an interstitial", "C as an interstitial", "Cl in place of Al", "Cl in place of Ru", "Cu in place of Al", "Cu in place of Ru", "F as an interstitial", "H as an interstitial", "N as an interstitial", "Ni in place of Al", "Ni in place of Ru", "O as an interstitial", "P in place of Al", "P in place of Ru", "Ru in place of Al", "S in place of Al", "S in place of Ru", "Si in place of Al", "Si in place of Ru", "Ti in place of Al", "Ti in place of Ru", "W in place of Al", "W in place of Ru"], "about": "Landauer transmission from plane-wave DFT, in r²SCAN, PBEsol and LAK (the meta-GGA of Lebeda, Aschebrock and Kümmel), across one flat, ordered boundary that r²SCAN relaxed from potentials' proposals. The resistance leaves out the perfect crystals' ballistic one. We found no usable measurement of what a known amount of an impurity adds to a boundary's resistance. On elemental metals' clean boundaries this method missed its lab check, as in earlier studies, since real polycrystals resisted up to several times as much. The guests are an ordered array, relaxed from the lowest site that a dilute search found."}, {"for": ["Co in place of Al", "Co in place of Ru", "Mn in place of Al", "Mn in place of Ru"], "about": "The resistance leaves out the perfect crystals' ballistic one. We found no usable measurement of what a known amount of an impurity adds to a boundary's resistance. On elemental metals' clean boundaries this method missed its lab check, as in earlier studies, since real polycrystals resisted up to several times as much. The guests are an ordered array, relaxed from the lowest site that a dilute search found."}], "members": [{"member": "Al in place of Ru", "note": "The clean boundary has 1.12 fΩ m² in r²SCAN. In r²SCAN and PBEsol and LAK this cell or the clean one lacks the second, refined self-consistent run, so their difference is less sure.", "r²SCAN": 0.0, "PBEsol": 0.01, "LAK": 0.0}, {"member": "B as an interstitial", "note": "The clean boundary has 1.12 fΩ m² in r²SCAN. In r²SCAN and PBEsol and LAK this cell or the clean one lacks the second, refined self-consistent run, so their difference is less sure.", "r²SCAN": 0.02, "PBEsol": 0.02, "LAK": 0.02}, {"member": "C as an interstitial", "note": "The clean boundary has 1.12 fΩ m² in r²SCAN. In r²SCAN and PBEsol and LAK this cell or the clean one lacks the second, refined self-consistent run, so their difference is less sure.", "r²SCAN": -0.1, "PBEsol": -0.06, "LAK": -0.13}, {"member": "Cl in place of Al", "note": "The clean boundary has 1.12 fΩ m² in r²SCAN. In r²SCAN and PBEsol and LAK this cell or the clean one lacks the second, refined self-consistent run, so their difference is less sure.", "r²SCAN": 0.13, "PBEsol": 0.11, "LAK": 0.15}, {"member": "Cl in place of Ru", "note": "The clean boundary has 1.12 fΩ m² in r²SCAN. In r²SCAN and PBEsol and LAK this cell or the clean one lacks the second, refined self-consistent run, so their difference is less sure.", "r²SCAN": 0.15, "PBEsol": 0.14, "LAK": 0.16}, {"member": "Co in place of Al", "r²SCAN": -0.04, "PBEsol": -0.05, "LDA": -0.05}, {"member": "Co in place of Ru", "r²SCAN": -0.1, "PBEsol": -0.11, "LDA": -0.11}, {"member": "Cu in place of Al", "note": "The clean boundary has 1.12 fΩ m² in r²SCAN. In r²SCAN and PBEsol and LAK this cell or the clean one lacks the second, refined self-consistent run, so their difference is less sure.", "r²SCAN": -0.05, "PBEsol": -0.04, "LAK": -0.06}, {"member": "Cu in place of Ru", "note": "The clean boundary has 1.12 fΩ m² in r²SCAN. In r²SCAN and PBEsol and LAK this cell or the clean one lacks the second, refined self-consistent run, so their difference is less sure.", "r²SCAN": -0.15, "PBEsol": -0.13, "LAK": -0.18}, {"member": "F as an interstitial", "note": "The clean boundary has 1.12 fΩ m² in r²SCAN. In r²SCAN and PBEsol and LAK this cell or the clean one lacks the second, refined self-consistent run, so their difference is less sure.", "r²SCAN": -0.06, "PBEsol": -0.05, "LAK": -0.08}, {"member": "H as an interstitial", "note": "The clean boundary has 1.12 fΩ m² in r²SCAN. In r²SCAN and PBEsol and LAK this cell or the clean one lacks the second, refined self-consistent run, so their difference is less sure.", "r²SCAN": 0.14, "PBEsol": 0.13, "LAK": 0.16}, {"member": "Mn in place of Al", "r²SCAN": 0.18, "PBEsol": 0.17, "LDA": 0.17}, {"member": "Mn in place of Ru", "r²SCAN": -0.01, "PBEsol": -0.01, "LDA": -0.01}, {"member": "N as an interstitial", "note": "The clean boundary has 1.12 fΩ m² in r²SCAN. In r²SCAN and PBEsol and LAK this cell or the clean one lacks the second, refined self-consistent run, so their difference is less sure.", "r²SCAN": -0.05, "PBEsol": -0.03, "LAK": -0.08}, {"member": "Ni in place of Al", "note": "The clean boundary has 1.12 fΩ m² in r²SCAN. In r²SCAN and PBEsol and LAK this cell or the clean one lacks the second, refined self-consistent run, so their difference is less sure.", "r²SCAN": 0.04, "PBEsol": 0.04, "LAK": 0.04}, {"member": "Ni in place of Ru", "note": "The clean boundary has 1.12 fΩ m² in r²SCAN. In r²SCAN and PBEsol and LAK this cell or the clean one lacks the second, refined self-consistent run, so their difference is less sure.", "r²SCAN": -0.17, "PBEsol": -0.15, "LAK": -0.21}, {"member": "O as an interstitial", "note": "The clean boundary has 1.12 fΩ m² in r²SCAN. In r²SCAN and PBEsol and LAK this cell or the clean one lacks the second, refined self-consistent run, so their difference is less sure.", "r²SCAN": 0.02, "PBEsol": 0.02, "LAK": 0.02}, {"member": "P in place of Al", "note": "The clean boundary has 1.12 fΩ m² in r²SCAN. In r²SCAN and PBEsol and LAK this cell or the clean one lacks the second, refined self-consistent run, so their difference is less sure.", "r²SCAN": -0.07, "PBEsol": -0.06, "LAK": -0.09}, {"member": "P in place of Ru", "note": "The clean boundary has 1.12 fΩ m² in r²SCAN. In r²SCAN and PBEsol and LAK this cell or the clean one lacks the second, refined self-consistent run, so their difference is less sure.", "r²SCAN": 0.2, "PBEsol": 0.18, "LAK": 0.23}, {"member": "Ru in place of Al", "note": "The clean boundary has 1.12 fΩ m² in r²SCAN. In r²SCAN and PBEsol and LAK this cell or the clean one lacks the second, refined self-consistent run, so their difference is less sure.", "r²SCAN": 0.01, "PBEsol": 0.01, "LAK": 0.0}, {"member": "S in place of Al", "note": "The clean boundary has 1.12 fΩ m² in r²SCAN. In r²SCAN and PBEsol and LAK this cell or the clean one lacks the second, refined self-consistent run, so their difference is less sure.", "r²SCAN": -0.09, "PBEsol": -0.07, "LAK": -0.12}, {"member": "S in place of Ru", "note": "The clean boundary has 1.12 fΩ m² in r²SCAN. In r²SCAN and PBEsol and LAK this cell or the clean one lacks the second, refined self-consistent run, so their difference is less sure.", "r²SCAN": 0.09, "PBEsol": 0.08, "LAK": 0.09}, {"member": "Si in place of Al", "note": "The clean boundary has 1.12 fΩ m² in r²SCAN. In r²SCAN and PBEsol and LAK this cell or the clean one lacks the second, refined self-consistent run, so their difference is less sure.", "r²SCAN": -0.02, "PBEsol": -0.02, "LAK": -0.03}, {"member": "Si in place of Ru", "note": "The clean boundary has 1.12 fΩ m² in r²SCAN. In r²SCAN and PBEsol and LAK this cell or the clean one lacks the second, refined self-consistent run, so their difference is less sure.", "r²SCAN": 0.08, "PBEsol": 0.07, "LAK": 0.09}, {"member": "Ti in place of Al", "note": "The clean boundary has 1.12 fΩ m² in r²SCAN. In r²SCAN the guest hardly binds to this boundary, if at all, so it wouldn't gather there. Its site lies 3.0 Å from the plane, inside a grain. In r²SCAN and PBEsol and LAK this cell or the clean one lacks the second, refined self-consistent run, so their difference is less sure.", "r²SCAN": 0.15, "PBEsol": 0.15, "LAK": 0.16}, {"member": "Ti in place of Ru", "note": "The clean boundary has 1.12 fΩ m² in r²SCAN. In r²SCAN and PBEsol and LAK this cell or the clean one lacks the second, refined self-consistent run, so their difference is less sure.", "r²SCAN": -0.01, "PBEsol": 0.01, "LAK": -0.04}, {"member": "W in place of Al", "note": "The clean boundary has 1.12 fΩ m² in r²SCAN. In r²SCAN the guest hardly binds to this boundary, if at all, so it wouldn't gather there. Its site lies 3.0 Å from the plane, inside a grain. In r²SCAN and PBEsol and LAK this cell or the clean one lacks the second, refined self-consistent run, so their difference is less sure.", "r²SCAN": 0.25, "PBEsol": 0.24, "LAK": 0.28}, {"member": "W in place of Ru", "note": "The clean boundary has 1.12 fΩ m² in r²SCAN. In r²SCAN and PBEsol and LAK this cell or the clean one lacks the second, refined self-consistent run, so their difference is less sure.", "r²SCAN": -0.01, "PBEsol": 0.0, "LAK": -0.03}], "agreement": {"margin": 0.034, "PBEsol against r²SCAN": {"on_each_member's_sign": {"agree": 19, "disagree": 0, "too_close_to_tell": 9}, "on_each_pair's_order": {"agree": 299, "disagree": 0, "too_close_to_tell": 79}, "mean_difference": 0.0025, "mean_absolute_difference_as_percent_of_the_mean_size": 13.0, "mean_absolute_difference_in_changes_between_members_as_percent_of_their_mean_size": 12.8}, "LAK against r²SCAN": {"on_each_member's_sign": {"agree": 17, "disagree": 0, "too_close_to_tell": 7}, "on_each_pair's_order": {"agree": 232, "disagree": 0, "too_close_to_tell": 44}, "mean_difference": -0.00625, "mean_absolute_difference_as_percent_of_the_mean_size": 19.9, "mean_absolute_difference_in_changes_between_members_as_percent_of_their_mean_size": 18.7}, "LDA against r²SCAN": {"on_each_member's_sign": {"agree": 3, "disagree": 0, "too_close_to_tell": 1}, "on_each_pair's_order": {"agree": 5, "disagree": 0, "too_close_to_tell": 1}, "mean_difference": -0.0075, "mean_absolute_difference_as_percent_of_the_mean_size": 9.1, "mean_absolute_difference_in_changes_between_members_as_percent_of_their_mean_size": 3.4}}}, {"quantity": "the added specific resistance at 3.0 guests per nm², in fΩ m²", "methods_and_checks": [{"for": ["Al in place of Ru", "B as an interstitial", "C as an interstitial", "Cl in place of Al", "Cl in place of Ru", "Cu in place of Al", "Cu in place of Ru", "F as an interstitial", "H as an interstitial", "N as an interstitial", "Ni in place of Al", "Ni in place of Ru", "O as an interstitial", "P in place of Al", "P in place of Ru", "Ru in place of Al", "S in place of Al", "S in place of Ru", "Si in place of Al", "Si in place of Ru", "Ti in place of Al", "Ti in place of Ru", "W in place of Al", "W in place of Ru"], "about": "Landauer transmission from plane-wave DFT, in r²SCAN, PBEsol and LAK (the meta-GGA of Lebeda, Aschebrock and Kümmel), across one flat, ordered boundary that r²SCAN relaxed from potentials' proposals. The resistance leaves out the perfect crystals' ballistic one. We found no usable measurement of what a known amount of an impurity adds to a boundary's resistance. On elemental metals' clean boundaries this method missed its lab check, as in earlier studies, since real polycrystals resisted up to several times as much. The guests are an ordered array, relaxed from the lowest site that a dilute search found."}, {"for": ["Co in place of Al", "Co in place of Ru", "Mn in place of Al", "Mn in place of Ru"], "about": "The resistance leaves out the perfect crystals' ballistic one. We found no usable measurement of what a known amount of an impurity adds to a boundary's resistance. On elemental metals' clean boundaries this method missed its lab check, as in earlier studies, since real polycrystals resisted up to several times as much. The guests are an ordered array, relaxed from the lowest site that a dilute search found."}], "members": [{"member": "Al in place of Ru", "note": "The clean boundary has 1.12 fΩ m² in r²SCAN. In r²SCAN and PBEsol and LAK this cell or the clean one lacks the second, refined self-consistent run, so their difference is less sure.", "r²SCAN": 0.36, "PBEsol": 0.34, "LAK": 0.39}, {"member": "B as an interstitial", "note": "The clean boundary has 1.12 fΩ m² in r²SCAN. From its start at the searched site the grains slid by 0.6 Å, and neighbours' distances changed by up to 0.6 Å. So the boundary has changed its form, and the added resistance includes that. In r²SCAN and PBEsol and LAK this cell or the clean one lacks the second, refined self-consistent run, so their difference is less sure.", "r²SCAN": 0.17, "PBEsol": 0.15, "LAK": 0.19}, {"member": "C as an interstitial", "note": "The clean boundary has 1.12 fΩ m² in r²SCAN. The methods differ by more than twofold on what the guest adds, so its size is unsettled. In r²SCAN and PBEsol and LAK this cell or the clean one lacks the second, refined self-consistent run, so their difference is less sure.", "r²SCAN": -0.01, "PBEsol": 0.04, "LAK": -0.06}, {"member": "Cl in place of Al", "note": "The clean boundary has 1.12 fΩ m² in r²SCAN. From its start at the searched site the grains slid by 1.0 Å, and neighbours' distances changed by up to 1.2 Å. So the boundary has changed its form, and the added resistance includes that. In r²SCAN and PBEsol and LAK this cell or the clean one lacks the second, refined self-consistent run, so their difference is less sure.", "r²SCAN": 0.56, "PBEsol": 0.46, "LAK": 0.64}, {"member": "Cl in place of Ru", "note": "The clean boundary has 1.12 fΩ m² in r²SCAN. From its start at the searched site the grains slid by 0.3 Å, and neighbours' distances changed by up to 0.9 Å. So the boundary has changed its form, and the added resistance includes that. In r²SCAN and PBEsol and LAK this cell or the clean one lacks the second, refined self-consistent run, so their difference is less sure.", "r²SCAN": 0.94, "PBEsol": 0.88, "LAK": 0.97}, {"member": "Co in place of Al", "r²SCAN": -0.01, "PBEsol": 0.0, "LDA": 0.0}, {"member": "Co in place of Ru", "r²SCAN": -0.09, "PBEsol": -0.21, "LDA": -0.21}, {"member": "Cu in place of Al", "note": "The clean boundary has 1.12 fΩ m² in r²SCAN. In r²SCAN and PBEsol and LAK this cell or the clean one lacks the second, refined self-consistent run, so their difference is less sure.", "r²SCAN": -0.06, "PBEsol": -0.05, "LAK": -0.07}, {"member": "Cu in place of Ru", "note": "The clean boundary has 1.12 fΩ m² in r²SCAN. In r²SCAN and PBEsol and LAK this cell or the clean one lacks the second, refined self-consistent run, so their difference is less sure.", "r²SCAN": -0.11, "PBEsol": -0.09, "LAK": -0.13}, {"member": "F as an interstitial", "note": "The clean boundary has 1.12 fΩ m² in r²SCAN. In r²SCAN and PBEsol and LAK this cell or the clean one lacks the second, refined self-consistent run, so their difference is less sure.", "r²SCAN": 0.13, "PBEsol": 0.12, "LAK": 0.16}, {"member": "H as an interstitial", "note": "The clean boundary has 1.12 fΩ m² in r²SCAN. In r²SCAN and PBEsol and LAK this cell or the clean one lacks the second, refined self-consistent run, so their difference is less sure.", "r²SCAN": 0.32, "PBEsol": 0.28, "LAK": 0.37}, {"member": "Mn in place of Al", "r²SCAN": 0.44, "PBEsol": 0.41, "LDA": 0.41}, {"member": "Mn in place of Ru", "r²SCAN": 0.29, "PBEsol": 0.24, "LDA": 0.23}, {"member": "N as an interstitial", "note": "The clean boundary has 1.12 fΩ m² in r²SCAN. In r²SCAN and PBEsol and LAK this cell or the clean one lacks the second, refined self-consistent run, so their difference is less sure.", "r²SCAN": 0.16, "PBEsol": 0.17, "LAK": 0.14}, {"member": "Ni in place of Al", "note": "The clean boundary has 1.12 fΩ m² in r²SCAN. In r²SCAN and PBEsol and LAK this cell or the clean one lacks the second, refined self-consistent run, so their difference is less sure.", "r²SCAN": 0.21, "PBEsol": 0.18, "LAK": 0.24}, {"member": "Ni in place of Ru", "note": "The clean boundary has 1.12 fΩ m² in r²SCAN. In r²SCAN and PBEsol and LAK this cell or the clean one lacks the second, refined self-consistent run, so their difference is less sure.", "r²SCAN": -0.22, "PBEsol": -0.2, "LAK": -0.24}, {"member": "O as an interstitial", "note": "The clean boundary has 1.12 fΩ m² in r²SCAN. In r²SCAN and PBEsol and LAK this cell or the clean one lacks the second, refined self-consistent run, so their difference is less sure.", "r²SCAN": 0.04, "PBEsol": 0.03, "LAK": 0.03}, {"member": "P in place of Al", "note": "The clean boundary has 1.12 fΩ m² in r²SCAN. In r²SCAN and PBEsol and LAK this cell or the clean one lacks the second, refined self-consistent run, so their difference is less sure.", "r²SCAN": -0.09, "PBEsol": -0.08, "LAK": -0.12}, {"member": "P in place of Ru", "note": "The clean boundary has 1.12 fΩ m² in r²SCAN. From its start at the searched site the grains slid by 1.4 Å, and neighbours' distances changed by up to 1.1 Å. So the boundary has changed its form, and the added resistance includes that. In r²SCAN and PBEsol and LAK this cell or the clean one lacks the second, refined self-consistent run, so their difference is less sure.", "r²SCAN": 0.5, "PBEsol": 0.5, "LAK": 0.5}, {"member": "Ru in place of Al", "note": "The clean boundary has 1.12 fΩ m² in r²SCAN. In r²SCAN and PBEsol and LAK this cell or the clean one lacks the second, refined self-consistent run, so their difference is less sure.", "r²SCAN": 0.23, "PBEsol": 0.21, "LAK": 0.25}, {"member": "S in place of Al", "note": "The clean boundary has 1.12 fΩ m² in r²SCAN. In r²SCAN and PBEsol and LAK this cell or the clean one lacks the second, refined self-consistent run, so their difference is less sure.", "r²SCAN": -0.05, "PBEsol": -0.02, "LAK": -0.09}, {"member": "S in place of Ru", "note": "The clean boundary has 1.12 fΩ m² in r²SCAN. In r²SCAN and PBEsol and LAK this cell or the clean one lacks the second, refined self-consistent run, so their difference is less sure.", "r²SCAN": 0.62, "PBEsol": 0.57, "LAK": 0.64}, {"member": "Si in place of Al", "note": "The clean boundary has 1.12 fΩ m² in r²SCAN. In r²SCAN and PBEsol and LAK this cell or the clean one lacks the second, refined self-consistent run, so their difference is less sure.", "r²SCAN": -0.06, "PBEsol": -0.06, "LAK": -0.07}, {"member": "Si in place of Ru", "note": "The clean boundary has 1.12 fΩ m² in r²SCAN. From its start at the searched site the grains slid by 1.9 Å, and neighbours' distances changed by up to 1.7 Å. So the boundary has changed its form, and the added resistance includes that. In r²SCAN and PBEsol and LAK this cell or the clean one lacks the second, refined self-consistent run, so their difference is less sure.", "r²SCAN": 0.66, "PBEsol": 0.63, "LAK": 0.69}, {"member": "Ti in place of Al", "note": "The clean boundary has 1.12 fΩ m² in r²SCAN. In r²SCAN the guest hardly binds to this boundary, if at all, so it wouldn't gather there. Its site lies 3.0 Å from the plane, inside a grain. In r²SCAN and PBEsol and LAK this cell or the clean one lacks the second, refined self-consistent run, so their difference is less sure.", "r²SCAN": 0.38, "PBEsol": 0.36, "LAK": 0.42}, {"member": "Ti in place of Ru", "note": "The clean boundary has 1.12 fΩ m² in r²SCAN. From its start at the searched site the grains slid by 0.3 Å, and neighbours' distances changed by up to 0.7 Å. So the boundary has changed its form, and the added resistance includes that. In r²SCAN and PBEsol and LAK this cell or the clean one lacks the second, refined self-consistent run, so their difference is less sure.", "r²SCAN": 0.36, "PBEsol": 0.36, "LAK": 0.37}, {"member": "W in place of Al", "note": "The clean boundary has 1.12 fΩ m² in r²SCAN. In r²SCAN the guest hardly binds to this boundary, if at all, so it wouldn't gather there. Its site lies 3.0 Å from the plane, inside a grain. In r²SCAN and PBEsol and LAK this cell or the clean one lacks the second, refined self-consistent run, so their difference is less sure.", "r²SCAN": 0.78, "PBEsol": 0.71, "LAK": 0.87}, {"member": "W in place of Ru", "note": "The clean boundary has 1.12 fΩ m² in r²SCAN. From its start at the searched site the grains slid by 0.8 Å, and neighbours' distances changed by up to 1.1 Å. So the boundary has changed its form, and the added resistance includes that. In r²SCAN and PBEsol and LAK this cell or the clean one lacks the second, refined self-consistent run, so their difference is less sure.", "r²SCAN": 0.48, "PBEsol": 0.47, "LAK": 0.49}], "agreement": {"margin": 0.034, "PBEsol against r²SCAN": {"on_each_member's_sign": {"agree": 24, "disagree": 0, "too_close_to_tell": 4}, "on_each_pair's_order": {"agree": 348, "disagree": 1, "too_close_to_tell": 29}, "mean_difference": -0.0189, "mean_absolute_difference_as_percent_of_the_mean_size": 10.2, "mean_absolute_difference_in_changes_between_members_as_percent_of_their_mean_size": 12.1}, "LAK against r²SCAN": {"on_each_member's_sign": {"agree": 22, "disagree": 0, "too_close_to_tell": 2}, "on_each_pair's_order": {"agree": 255, "disagree": 0, "too_close_to_tell": 21}, "mean_difference": 0.0117, "mean_absolute_difference_as_percent_of_the_mean_size": 9.3, "mean_absolute_difference_in_changes_between_members_as_percent_of_their_mean_size": 11.0}, "LDA against r²SCAN": {"on_each_member's_sign": {"agree": 3, "disagree": 0, "too_close_to_tell": 1}, "on_each_pair's_order": {"agree": 6, "disagree": 0}, "mean_difference": -0.05, "mean_absolute_difference_as_percent_of_the_mean_size": 26.5, "mean_absolute_difference_in_changes_between_members_as_percent_of_their_mean_size": 22.2}}}]}